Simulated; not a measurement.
{"formula": "Ba2In2O5", "space_group": "C2/m", "property": "dielectric response", "method": {"name": "r²SCAN perturbation theory, at 0 K", "program": "dft", "known_error": "In our tests against measurements, in r²SCAN, electronic permittivities of main-group and closed-shell compounds were typically 4% too high (65 crystals), and static ones under 20 were 4% off (85, mostly measured at room temperature)."}, "notes": ["The indices and the reflectance, at normal incidence, hold well below the gap and above the vibrations, and the polarisability is by Clausius and Mossotti's relation. A single permittivity is a mean over directions, and the single index and the reflectance follow from the mean electronic permittivity. The principal indices are listed lowest first, and the birefringence is their spread.", "Tensors have x along a and y in the plane of a and b, and a Born tensor is that of the atom at its site's listed position, with a row for each direction of the field. An element's sites are numbered in the structure's order.", "The listed frequencies are harmonic, at Γ and transverse, with each degenerate set given once. Stability away from Γ wasn't calculated.", "The remaining notes are on the crystal's structure and ground state.", "The gap of an oxide of Zn, Cd, In or tetravalent Sn in r²SCAN is often half the real one."], "caution": "The crystal's structure or ground state is in some doubt; see the notes after the results.", "structure": {"cell": {"a": 11.829, "b": 4.347, "c": 6.357, "beta": 108.98}, "sites": [["Ba", "4i", 0.3905, 0, 0.6743], ["In", "4i", 0.1463, 0, 0.8779], ["O", "2a", 0, 0, 0], ["O", "4i", 0.1527, 0, 0.561], ["O", "4i", 0.3348, 0, 0.0669]], "relaxed_in": "r²SCAN", "starting_structure": "a calculated one from the Alexandria database"}, "values": {"static_permittivity": 15.1, "electronic_permittivity": 4.08, "ionic_permittivity": 11.0, "refractive_index": 2.02, "principal_refractive_indices": [1.964, 2.032, 2.067], "birefringence": 0.103, "reflectance_below_the_gap": 0.114, "electronic_polarisability_Å3_per_formula_unit": 18.7, "static_permittivity_tensor": [[14.9, 0, 2.6], [0, 15.6, 0], [2.6, 0, 14.8]], "electronic_permittivity_tensor": [[4.24, 0, -0.1], [0, 4.13, 0], [-0.1, 0, 3.88]], "born_charges_e": [{"site": "Ba", "mean": 2.68, "tensor": [[2.49, 0, 0.13], [0, 2.77, 0], [0.08, 0, 2.77]]}, {"site": "In", "mean": 3.12, "tensor": [[3.3, 0, -0.18], [0, 3.39, 0], [-0.18, 0, 2.68]]}, {"site": "O1", "mean": -2.39, "tensor": [[-3.15, 0, 0.51], [0, -2.01, 0], [0.28, 0, -2.0]]}, {"site": "O2", "mean": -2.3, "tensor": [[-2.08, 0, 0.02], [0, -2.27, 0], [0.16, 0, -2.55]]}, {"site": "O3", "mean": -2.31, "tensor": [[-2.13, 0, -0.22], [0, -2.89, 0], [-0.2, 0, -1.9]]}], "infrared_active_frequencies_cm-1": [88, 101, 134, 161, 204, 204, 282, 290, 375, 425, 547, 586], "permittivity_that_each_adds": [0.81, 0.44, 1.2, 3.07, 2.07, 0.04, 0.88, 0.98, 0.69, 0.43, 0.33, 0.05], "other_optical_frequencies_cm-1": [84, 89, 113, 148, 166, 192, 243, 264, 278, 430, 520, 558], "highest_polar_longitudinal_frequency_cm-1": 633}, "ground_state": {"method": "r²SCAN", "program": "dft", "energy_above_hull_meV_per_atom": 65, "magnetic_order": "none"}, "notes_on_the_results": {"notes": ["Of the 11.0 that the ions add to the mean permittivity, 3.07 comes from the vibration at 161 cm⁻¹ (kinetic energy 93% O), 2.07 from that at 204 cm⁻¹ (88% O and 12% In) and 1.20 from that at 134 cm⁻¹ (53% Ba, 32% In and 15% O). The lowest vibration that adds 0.1 or more is at 88 cm⁻¹ (47% Ba, 42% In and 12% O), and adds 0.81. The polar vibrations' mean frequency, weighted by what each adds and taken over inverse squares, is 162 cm⁻¹.", "The lowest optical vibration's kinetic energy is 94% Ba, and the highest one's 100% O.", "The structure's symmetry forbids piezoelectricity.", "The remaining notes are on the crystal's structure and ground state.", "Another structure of this formula, one from the Materials Project in space group Ima2, lies 63 meV per atom below the crystal."]}, "run_times": {"this_property": ["r²SCAN DFPT Γ-point phonons, permittivity and Born charges with their ground state (9 atoms, 100 k-points, further k-points of its own for the field's response): 41 s on 16 vCPUs (Intel Xeon)."]}}